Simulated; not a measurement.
{"formula": "K2Hg3Ge2S8", "space_group": "Aea2", "property": "spin–orbit splittings at the band edges", "method": {"name": "r²SCAN with spin–orbit coupling", "program": "dft", "known_error": "In our tests on 11 semiconductors with no atom heavier than tellurium, r²SCAN's split-off energies were typically 5% under the measured ones (in Carrier and Wei, arXiv:cond-mat/0403409), while its gaps are usually too narrow, and its spin splittings have had only one test against measurement (Sakano et al., arXiv:1205.3005)."}, "notes": ["The bands, and so the gap, were made self-consistent with spin–orbit coupling, with no atom moved.", "Coordinates of k are in the reciprocal axes of the conventional cell.", "The remaining notes are on the crystal's structure and ground state.", "The gap in r²SCAN+rVV10 is typically 20 to 30% too narrow, by our tests."], "values": {"r²SCAN_gap_without_the_coupling_eV": 1.75, "r²SCAN_gap_with_the_coupling_eV": 1.74, "valence_top_at": "zone-boundary point k = (0, 1, 0)", "conduction_bottom_at": "Γ", "valence_spin_splitting_meV": 0, "valence_spin_splitting_coefficient_α_eV_Å": 0.15, "conduction_spin_splitting_meV": 0, "conduction_spin_splitting_coefficient_α_eV_Å": "under 0.05"}, "measured": ["Measured: band gap 2.64 eV (α, orthorhombic).", "Measured: band gap 2.64 eV (powder, 298 K, diffuse reflectance)."], "structure": {"cell": {"a": 19.219, "b": 9.723, "c": 8.176}, "sites": [["K", "8b", 0.1185, 0.207, 0], ["Hg", "4a", 0, 0, 0.3578], ["Hg", "8b", 0.2447, 0.4598, 0.1827], ["Ge", "8b", 0.1327, 0.2148, 0.5027], ["S", "8b", 0.0346, 0.233, 0.3553], ["S", "8b", 0.123, 0.0233, 0.6519], ["S", "8b", 0.1321, 0.4055, 0.6549], ["S", "8b", 0.2266, 0.211, 0.3545]], "relaxed_in": "r²SCAN+rVV10", "starting_structure": "a measured one from the Crystallography Open Database"}, "ground_state": {"method": "r²SCAN+rVV10", "program": "dft", "energy_above_hull_meV_per_atom": 0, "magnetic_order": "none"}, "notes_on_the_results": {"notes": ["Without the coupling, neither edge is a threefold level that lies clear of the other bands, so no split-off energy is given.", "Spins at the valence edge: the band's two branches lie within 1 meV of each other. Near the zone-boundary point k = (0, 1, 0) they part by 2αk, with a linear coefficient α of 0.15 eV Å along [0 1 0], 0.05 along [1 0 0], and next to nothing at right angles to both. The spins mix Rashba's pattern with Dresselhaus's. Their component along any one axis makes up at most 90% of their squared length, with each direction of k weighted by its splitting squared. Rashba's pattern makes up 20% of the spins' squared length, with the same weights.", "Spins at the conduction edge: the band's two branches lie within 1 meV of each other. Near Γ they have no splitting that is linear in k, or one with a coefficient under 0.05 eV Å. The fit gives about 0.040, which is too small to be resolved here."]}, "run_times": {"this_property": ["r²SCAN single point (30 atoms, 16 k-points): 27 s on 4 vCPUs (AMD EPYC).", "r²SCAN single point (30 atoms, 50 k-points): 23 s on 16 vCPUs (AMD EPYC).", "r²SCAN single point with band energies, 2 runs (30 atoms, 16 k-points): 18 s (bands at 17 k-points) and 32 s (bands at 41 k-points) on 16 vCPUs (AMD EPYC).", "r²SCAN+SOC single point with band energies (30 atoms, 16 k-points, with a search for the band edges over many further k-points): 3.5 min on 16 vCPUs (AMD EPYC).", "Together these used 76 vCPU-minutes."]}}